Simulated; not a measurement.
{"formula": "CaBi2PtO6", "space_group": "R3", "property": "spontaneous polarisation and its reversal", "method": {"name": "r²SCAN, by the Berry phase along a path from a relaxed non-polar structure, at 0 K", "program": "The DFT code, with our own scripts for that structure, the path, the branch and the barrier", "known_error": "In our tests on 22 ferroelectric phases, the polarisation at 0 K was typically 28% from the one measured at finite temperature and usually too high, by half or more in all five with barriers under 5 meV per atom. At worst it was 6.6 times the measured one in SrBi₂Ta₂O₉ and 3.5 times in Sn₂P₂S₆, or 1.9 and 2.3 times other published values, which we took up only after seeing those misses. No measurement tests the barrier or the field."}, "notes": ["The polarisation is the change from the reference, a non-polar structure halfway to the reversed crystal, on the one branch that the Berry phase follows over 10 points of a path from there to the crystal, which are interpolated and not relaxed. It is the charge that this route carries, and one that moves other atoms, or turns whole molecules, can give another size or the opposite sign.", "The reference was relaxed with its symmetry held, and is given with its own axes, origin and order of sites.", "The shifts of the crystal's sites run from the reference to the crystal, and are measured from the mean of the O atoms.", "The ideal field comes from the path's steepest slope of the energy against the polarisation, with the whole crystal turning over at once. Real crystals switch at far lower fields, by moving the walls between domains, if they don't break down first.", "The search went on to far references, which take a large shear, or a shift of over 1.2 Å for some atom or 0.56 Å as a root mean square.", "Of three far references that were found, DFT was given only the two that a learned potential, PET-OMat, chose after relaxing each itself. No value here is the potential's.", "References were sought only in the crystal's primitive cell. An antipolar order that needs a larger cell wasn't tried, and could lie far lower, even below the crystal.", "Where a cation has a lone pair, as Pb, Bi and Sn can, r²SCAN can greatly overstate the polar distortion, as it did in PbTiO₃ and Sn₂P₂S₆.", "The values leave out spin–orbit coupling.", "The remaining notes are on the crystal's structure and ground state.", "In our tests on compounds of Rh, Ir, Pd, Pt or Au with oxygen or a halogen, the gap in r²SCAN was typically 30 to 50% narrower than HSE06's, which may itself be too wide.", "With spin–orbit coupling a gap in r²SCAN is usually too narrow, so it needn't be nearer the real one than the gap without."], "caution": "Some of these results are doubtful; see the notes after them.", "structure": {"cell": {"a": 5.812, "c": 14.551}, "sites": [["Ca", "3a", 0, 0, 0], ["Bi", "3a", 0, 0, 0.2181], ["Bi", "3a", 0, 0, 0.7251], ["Pt", "3a", 0, 0, 0.5145], ["O", "9b", 0.0073, 0.412, 0.7774], ["O", "9b", 0.0473, 0.7636, 0.6014]], "relaxed_in": "r²SCAN", "starting_structure": "a calculated one from the Alexandria database"}, "values": {"spontaneous_polarisation_μC_per_cm2": 82.0, "switching_barrier_upper_bound_meV_per_atom": 159, "polar_well_depth_upper_bound_meV_per_atom": -32.4, "ideal_switching_field_upper_bound_MV_per_cm": 87.3, "its_components_along_the_axes_μC_per_cm2": {"c": -82.0}, "quanta_between_branches_μC_per_cm2": {"c": 164}, "shifts_along_the_polarisation_Å": {"Ca": 0.33, "Bi1": 0.17, "Bi2": 1.31, "Pt": 0.12, "O1": 0.26, "O2": -0.26}, "reference_band_gap_eV": 2.02, "reference_energy_above_the_crystal_meV_per_atom": -32.4, "reference_structure": {"space_group": "R-3", "cell": {"a": 5.735, "c": 15.779}, "sites": [["Ca", "3a", 0, 0, 0], ["Bi", "6c", 0, 0, 0.2073], ["Pt", "3b", 0, 0, 0.5], ["O", "18f", 0.016, 0.4364, 0.7724]]}}, "ground_state": {"method": "r²SCAN", "program": "dft", "energy_above_hull_meV_per_atom": 60, "magnetic_order": "none"}, "notes_on_the_results": {"notes": ["Barrier to reversal: at most 159 meV per atom, which is the rise out of the reference, since that lies lower. The crystal needs only 127 meV per atom, or less, to fall into it, over a hump at 40% of the way. The points between the two are interpolated and not relaxed, and another route could be easier.", "The path has a gap at every point that was calculated.", "Another reference, in space group R-3m, lies 10.3 meV per atom above the crystal. Its unrelaxed path's barrier is 196 meV per atom. It gives the same polarisation.", "Another reference, in space group R32, lies 275 meV per atom above the crystal. Its unrelaxed path's barrier is 326 meV per atom. By that route the polarisation would be 82.3 μC/cm² along +c, since other atoms end in other places, and so more or less charge is carried across the crystal.", "A far one, in space group C2/m, lies 165 meV per atom above the crystal. It gives no polarisation, since it has no gap, or one under 0.15 eV, in r²SCAN (whose gaps are usually too narrow).", "The reference lies below the crystal, so the crystal is at best metastable."]}, "run_times": {"this_property": ["r²SCAN relaxation, 6 runs (10 atoms, 4×4×4 k-mesh): from 7 s (2 steps) to 21 s (10 steps) on 4 vCPUs (AMD EPYC), summing to 80 s.", "r²SCAN relaxation, 7 runs (10 atoms): from 10 s (245 k-points, 2 steps) to 32 s (616 k-points, 4 steps) on 16 vCPUs (AMD EPYC), summing to 2.5 min.", "r²SCAN single point, 2 runs (10 atoms, 320 k-points): 11 to 13 s each on 4 vCPUs (AMD EPYC).", "r²SCAN single point with band energies, 8 runs (10 atoms, 4×4×4 k-mesh): from 12 s (bands at 30 k-points) to 18 s (bands at 61 k-points) on 4 vCPUs (AMD EPYC), summing to 1.9 min.", "r²SCAN single point with Berry-phase polarisation, 29 runs (10 atoms): from 9 s (6×6×6 k-mesh) to 36 s (8×8×8 k-mesh) on 4 vCPUs (AMD EPYC), summing to 9.0 min.", "The learned potential PET-OMat, screening of polarisation-switching paths (10 atoms, 3 paths): 20 s on 4 vCPUs (AMD EPYC).", "Together these used 92 vCPU-minutes."]}}